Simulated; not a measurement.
{"formula": "MgGeN2", "space_group": "Pna2_1", "property": "electric field gradients and quadrupole couplings", "method": {"name": "r²SCAN", "program": "dft", "known_error": "In our tests on 74 crystals, 83 quadrupole couplings of various elements lay typically 10% from the measured ones, and within 25% four times in five, though small ones can be far off."}, "notes": ["The gradients are for atoms at rest. Vzz is the tensor's principal value of largest size. A coupling is the size of eQVzz/h, for the isotope's tabulated quadrupole moment Q (Stone, IAEA, INDC(NDS)-0833, 2021). A site's number counts its element's sites in the structure's order.", "The remaining notes are on the crystal's structure and ground state.", "The gap in r²SCAN is typically 20 to 30% too narrow, by our tests."], "caution": "Some of these results are doubtful; see the notes after them.", "structure": {"cell": {"a": 5.498, "b": 6.606, "c": 5.171}, "sites": [["Mg", "4a", 0.0849, 0.1234, 0], ["Ge", "4a", 0.0736, 0.6258, 0.0078], ["N", "4a", 0.0598, 0.6066, 0.3673], ["N", "4a", 0.1006, 0.1439, 0.406]], "relaxed_in": "r²SCAN", "starting_structure": "a calculated one from the Materials Project"}, "values": {"sites": {"Mg": {"Vzz_1e21_V_per_m2": -0.74, "asymmetry": 0.75, "isotope": "25Mg", "quadrupole_coupling_size_MHz": 3.54, "highest_NQR_line_MHz": 0.977}, "Ge": {"Vzz_1e21_V_per_m2": 0.63, "asymmetry": 0.54, "isotope": "73Ge", "quadrupole_coupling_size_MHz": 3.0, "highest_NQR_line_MHz": 0.488}, "N1": {"Vzz_1e21_V_per_m2": 4.78, "asymmetry": 0.9, "Vzz_axis": "at 30° to its shortest bond (to Ge)", "isotope": "14N", "quadrupole_coupling_size_MHz": 2.36, "highest_NQR_line_MHz": 2.31}, "N2": {"Vzz_1e21_V_per_m2": 4.69, "asymmetry": 0.83, "Vzz_axis": "at 29° to its shortest bond (to Ge)", "isotope": "14N", "quadrupole_coupling_size_MHz": 2.32, "highest_NQR_line_MHz": 2.22}}}, "ground_state": {"method": "r²SCAN", "program": "dft", "energy_above_hull_meV_per_atom": 0, "magnetic_order": "none"}, "notes_on_the_results": {"notes": ["By Löwdin's projections, N1's p orbital along the axis of Vzz holds 1.36 electrons, and the two across it 1.65 each on average; N2's p orbital along the axis of Vzz holds 1.35 electrons, and the two across it 1.65 each on average. These counts move charge from anions to cations, so they compare only between sites with like neighbours, and to about 0.03 electron. They can explain a change of tens of percent in a gradient, but no smaller one.", "Where the asymmetry is near 1, Vzz's sign and axis say little.", "The remaining notes are on the crystal's structure and ground state.", "An estimate puts this formula's other structure higher. It rests on a stored DFT result in the DFT code's r²SCAN+rVV10, shifted by a fit to the scale of the DFT code's r²SCAN. Only the shift depends on a structure that a learned potential relaxed."]}, "run_times": {"this_property": ["r²SCAN single point with electric field gradients (16 atoms, 200 k-points): 15 s on 4 vCPUs (AMD EPYC).", "r²SCAN single point (16 atoms, 200 k-points): 34 s on 4 vCPUs (Intel Xeon).", "Together these used 3.3 vCPU-minutes."]}}